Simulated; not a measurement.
{"formula": "FePS3", "space_group": "P-1", "property": "the electronic and static permittivities, Born charges and optical vibrations at Γ", "method": {"name": "the dielectric response, starting from the crystal as relaxed in revPBE+D3", "program": "our DFT code", "run_in": "revPBE+D3", "as_run": ["Our DFT code calculated the response to a field and the vibrations at Γ by perturbation theory in revPBE+D3, for the relaxed crystal, in its magnetic order."], "by_quantity": ["birefringence: revPBE+D3, of the electrons alone, at long wavelengths; in size", "refractive index: revPBE+D3, of the electrons alone, at long wavelengths"], "in_general": "Perturbation theory gives the electronic permittivity and, except in most magnets, the Born charges. Where it can't take the ground state's functional, another stands in. Harmonic vibrations give the ions' part. Against measurements, r²SCAN's electronic permittivity was typically 5% off (HSE06's 2%), at worst 31% high or 66% low, and the top frequency 3%. Across 120 crystals, r²SCAN's static permittivity was typically 4% off below 20, and 21% above. Our DFT code gives the electrons' response and force constants. A repeat uses VASP. Our own scripts take slopes where runs give only forces or Berry phases, impose symmetry and sum rules, find the modes, and apply Gonze and Lee's formulas.", "caveats": ["In our tests r²SCAN's ε∞ was 7% above measurement in GaAs, but 29% in Cu₂O, whose band edge has d states."]}, "notes": ["Our DFT code calculated the response to a field and the vibrations at Γ by perturbation theory in revPBE+D3, for the relaxed crystal, in its magnetic order."], "caution": "Some of these results are doubtful; see the notes after them.", "values": {"electronic_permittivity": 16.14, "static_permittivity": 19.7, "refractive_index": 4.017, "birefringence": 2.6, "lowest_optical_vibration_at_Γ_in_cm⁻¹": 59, "highest_vibration_at_Γ_without_the_longitudinal_shift_in_cm⁻¹": 566, "highest_vibration_at_Γ_with_the_longitudinal_shift_in_cm⁻¹": 575}, "structure": {"cell": {"a": 5.845, "b": 5.886, "c": 6.425, "alpha": 72.15, "beta": 81.77, "gamma": 60.77}, "sites": [["Fe", "2i", 0.1519, 0.1466, 0.4971], ["P", "2i", 0.4934, 0.4469, 0.6796], ["S", "2i", 0.1557, 0.4217, 0.7569], ["S", "2i", 0.171, 0.9144, 0.2327], ["S", "2i", 0.4953, 0.7584, 0.7546]], "relaxed_in": "revPBE+D3", "starting_structure": "a measured one from the Crystallography Open Database"}, "notes_on_the_results": {"notes": ["Electronic permittivity ε∞, with the ions held: principal values of 7.09, 13.62 and 27.70, with a mean of 16.14. Well below the gap and above the vibrations, the mean gives a refractive index of 4.017, and the birefringence is 2.600. Light that passes straight through the layers has indices of 3.690 and 5.263, which differ by 1.573. In revPBE+D3, whose gaps are usually too narrow, the least direct gap is only 0.31 eV, so the index and the figures that follow from it may be too large. In our tests r²SCAN's ε∞ was 7% above measurement in GaAs, but 29% in Cu₂O, whose band edge has d states.", "Born charges in e, as means over directions: Fe +1.63 (principal values +0.90, +1.84 and +2.13), P +2.31 (principal values +0.69, +2.71 and +3.52), S1 −1.45 (principal values −2.22, −1.60 and −0.53), S2 −1.10 (principal values −1.87, −1.07 and −0.37), S3 −1.38 (principal values −1.85, −1.70 and −0.59).", "Static permittivity, with the ions free and the cell held: principal values of 7.62, 17.0 and 34.3, with a mean of 19.7. For a field straight across the layers it is 7.64. Of the 3.52 that the ions add to the mean, 1.01 comes from the vibration at 124 cm⁻¹ (kinetic energy 46% S, 42% Fe and 12% P), 0.76 from that at 153 cm⁻¹ (46% Fe, 34% S and 20% P) and 0.45 from that at 233 cm⁻¹ (82% S and 14% P). The polar vibrations' mean frequency, weighted by what each adds and taken over inverse squares, is 167 cm⁻¹.", "Optical vibrations at Γ, without the longitudinal shift, run from 59 to 566 cm⁻¹, and number 27. The lowest one's kinetic energy is 75% Fe and 21% S, and the highest one's 59% P and 41% S. With the field that a long polar wave brings, the highest frequency in any direction is 575 cm⁻¹."], "on_the_method": {"caveats": ["In revPBE+D3, whose gaps are usually too narrow, the least direct gap is only 0.31 eV, so the index and the figures that follow from it may be too large.", "D3's coefficients change steeply with this crystal's size, which may have given it a false cell, energy, modulus or magnetic order."]}}, "run_times": {"this_calculation": ["Our DFT code, revPBE+D3 DFPT Γ-point phonons, permittivity and Born charges with their ground state (20 atoms, 120 k-points, 960-point k-mesh for the field's response in a reduced basis, spin-polarised): 34 min on 32 vCPUs (AMD EPYC)."]}}